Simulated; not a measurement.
{"formula": "RuRhPt4", "space_group": "P4/mmm", "property": "magnetic ground state among collinear orders", "method": {"name": "r²SCAN", "program": "dft", "known_error": "On metals with no moment on V to Ni or in an f shell in our tests, it told rightly whether a magnet has a net moment or is an antiferromagnet in 4 of 7, gave moments to 7 of 18 that have no magnetic order, and made weak magnets' moments several times too large. Its competing phases and elements may have used any of our builds. Put on one zero, their energies agreed within 0.13 meV per atom in nine of ten, but about one magnetic run in fifty ended in another state."}, "notes": ["The moments are spins alone, and a site's is that within a sphere whose radius is about 0.4 of its atom's shortest bond.", "A label such as Pt1 counts that element's sites, in the structure's order.", "The values with spin–orbit coupling rest on a further run, with no atom moved and the spins started along c. All the others leave it out.", "The magnetic orders were compared without spin–orbit coupling, which is strong on Rh, and can change which is lowest.", "r²SCAN can give a metal moments that are too large, or that the real one lacks, and can choose the wrong order."], "caution": "Some of these results are doubtful; see the notes after them.", "values": {"magnetic_order": "antiferromagnetic", "kind_of_order_is_decided_in_this_method": false, "net_moment_μB_per_formula_unit": 0.0, "site_moments_μB": {"Rh": [1.1, -1.1], "Pt1": [0.32, -0.32], "Pt2": [0.11, -0.11]}, "with_spin_orbit": {"sizes_of_spin_moments_μB": {"Rh": 0.97, "Pt": {"from": 0.08, "to": 0.28}}}, "without_it_on_the_same_k_points": {"sizes_of_spin_moments_μB": {"Rh": 1.1, "Pt": {"from": 0.11, "to": 0.32}}}, "list_of_orders": [{"order": "the ground state's order", "energy_meV_per_magnetic_atom": -4.3}, {"order": "parallel spins", "energy_meV_per_magnetic_atom": 0}, {"order": "spins opposed in 1/4 of the Rh–Rh pairs at 2.74 Å, half at 3.88 Å and half of the Ru–Ru pairs at 5.49 Å (0.5 μB on only half of the Ru and 0.9 μB on Rh)", "energy_meV_per_magnetic_atom": 57}]}, "structure": {"cell": {"a": 2.743, "c": 11.792}, "sites": [["Ru", "1a", 0, 0, 0], ["Rh", "1d", 0.5, 0.5, 0.5], ["Pt", "2g", 0, 0, 0.3355], ["Pt", "2h", 0.5, 0.5, 0.159]], "relaxed_in": "r²SCAN", "starting_structure": "a calculated one from the Alexandria database"}, "ground_state": {"method": "r²SCAN", "program": "dft", "energy_above_hull_meV_per_atom": 11}, "notes_on_the_results": {"notes": ["By their coarse meshes of k-points, the list's energies can be several meV off.", "The magnetic order is undecided, since the lowest states are too close to rank with confidence. One of them has a net moment of 2.1 μB per formula unit, and the values are for another. Spins are parallel out to 11.64 Å, and opposed in all of the Rh–Rh pairs at 11.79 Å and in all at 12.11 Å. The spins form alternating (001) layers, 11.8 Å apart.", "This is the lowest state found from 12 collinear starts. The list's distances and energies, per Rh, are from rougher runs with fewer k-points, on the structure relaxed from parallel spins. With the two compared states relaxed and with the full k-points, this state lies 0.5 meV per Rh below parallel spins. The list leaves out further states, from +3.8 up."]}}